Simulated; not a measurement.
{"formula": "Li4Cu3AcF12", "space_group": "Im-3", "property": "magnetic ground state among collinear orders", "method": {"name": "r²SCAN", "program": "dft", "known_error": "On oxides and halides that come out as metals without a U in our tests, it told rightly whether a magnet has a net moment or is an antiferromagnet in 25 of 44, and gave moments to 32 of 38 that have no magnetic order."}, "notes": ["The moments are spins alone, and a site's is that within a sphere whose radius is about 0.4 of its atom's shortest bond.", "Without a U, r²SCAN can turn an insulating oxide or halide with moments into a metal.", "r²SCAN can give a metal moments that are too large, or that the real one lacks, and can choose the wrong order."], "caution": "Some of these results are doubtful; see the notes after them.", "structure": {"cell": {"a": 7.506}, "sites": [["Li", "8c", 0.25, 0.25, 0.25], ["Cu", "6b", 0, 0.5, 0.5], ["Ac", "2a", 0, 0, 0], ["F", "24g", 0, 0.1748, 0.3035]], "relaxed_in": "r²SCAN", "starting_structure": "a calculated one from the Alexandria database"}, "values": {"magnetic_order": "ferromagnetic", "kind_of_order_is_decided_in_this_method": false, "net_moment_μB_per_formula_unit": 2.0, "magnetisation_T": 0.11, "site_moments_μB": {"Cu": 0.55, "F": 0.03}, "spin_polarisation_at_fermi_level_percent": -100, "whole_band_gap_of_the_insulating_spin_eV": 4.84, "list_of_orders": [{"order": "parallel spins", "energy_meV_per_magnetic_atom": 0}, {"order": "spins opposed in all of the Cu–Cu pairs at 3.75 Å", "energy_meV_per_magnetic_atom": 0.2}, {"order": "spins opposed in 2/3 of the Cu–Cu pairs at 3.75 Å", "energy_meV_per_magnetic_atom": 0.3}, {"order": "spins opposed in 1/3 of the Cu–Cu pairs at 3.75 Å", "energy_meV_per_magnetic_atom": 0.4}]}, "ground_state": {"method": "r²SCAN", "program": "dft", "energy_above_hull_meV_per_atom": 29}, "notes_on_the_results": {"notes": ["By their coarse meshes of k-points, the list's energies can be several meV off.", "The polarisation is averaged over about 0.1 eV, and is negative since it favours the minority spin.", "The magnetic order is undecided, since the lowest states are too close to rank with confidence. One of them has opposed spins and no net moment, and the values are for another.", "This is the lowest state found from five collinear starts. The list's distances and energies, per Cu, are from rougher runs with fewer k-points, on the structure relaxed from parallel spins. With the full k-points, and relaxed only where that promised a gain, the best other state lies 0.1 meV per Cu higher. The list leaves out the state without moments, which lies at +330.", "The ground state's Fermi level lies less than 0.1 eV above a gap of about 1.8 eV, with 1 electron between them for every 20 atoms, and less than 0.1 eV below a gap of about 2.9 eV, with 2 holes between them for every 20 atoms. A functional without exact exchange, or a high symmetry, can spread out a carrier that the real crystal traps. It is a half-metal, with its gap in the majority spin.", "Its bands and formation energy have no values with spin–orbit coupling, since the run with it ended with other moments than the run without, which may or may not be the coupling's doing.", "The sizes of their spin moments in μB with the coupling, and in brackets without it, are: Cu 0.55 (0.55), net 0.67 (2.00) per formula unit."]}}